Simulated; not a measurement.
{"film": "Cu", "face": "Cu(111)", "precursor": "Cu(acac)2", "co_reactants": ["HCHO"], "abbreviations": {"Hacac": "acetylacetone (enol), C5H8O2", "acac": "acetylacetonate, C5H7O2"}, "about": "A calculated cycle of thermal atomic layer deposition (ALD), in growth on one face of the film itself, so it says nothing of nucleation on another material. Its values are calculated, and use a measurement only where they say so. The precursor and the process may never have been tried, and volatility wasn't calculated. * marks an adsorbed species, (g) a gas and (s) a solid. Formulas show which atoms are joined, and no multiple bonds.", "caveat": "In rev-vdW-DF2's tests of this slab with Cl, CO and an adatom, a finer k-mesh than the energies' moved an energy of adsorption by up to 0.02 eV (1.4%), a wider cell (where the site was the same) by 0.03 eV (2.2%), and more held layers by 0.04 eV (3.0%), where the percentages are of those energies' mean size.", "series": ["Thermal ALD on Cu(111) with HCHO, in which the metal's precursor changes", "Thermal ALD on Cu(111) from Cu(acac)2, in which the co-reactant changes", "Thermal ALD from Cu(acac)2 and HCHO, in which the film or its face changes"], "conditions": "Cu(acac)2 at 10 Pa for 2 s, then HCHO at 100 Pa for 10 s, each followed by 5 s in vacuum.", "method": {"slab": "The slab was cut from the crystal at rev-vdW-DF2's lattice (a = 3.608 Å), and is 6.2 Å thick, with its lowest 50% of atoms held.", "dft": "Plane-wave PAW DFT in our DFT code. Each adsorbed fragment and each step was calculated alone on a slab about 11 to 14 Å wide. Learned potentials proposed poses and paths, and rev-vdW-DF2 gave the structures and the adsorbates' harmonic vibrations. r²SCAN+rVV10, optB88-vdW and RPBE are single points on those. optB88-vdW is close kin to rev-vdW-DF2, so their agreement shows little. RPBE has no dispersion, and can leave a molecule unbound on those structures, which acts as a false barrier to its landing, so its kinetics means little for bulky precursors.", "network": "The steps were listed by rule: the loss of each ligand, the scissions of small fragments, chosen transfers of H and of ligands, and the ways to volatile products. A step outside that list may be faster. A metal complex or silane that any of our cycles doses is taken only in the pose in which it lands, even where a step makes it on the face. Some have a form that is lower by 0.2 to about 2 eV, so such a step can be far too slow. A larger ligand breaks down only by the one or two routes that a rough search with the learned potential PET-MAD found easiest, and takes H in one order. That choice matters: for one Ru precursor, adding other cycles' carbon fragments cut the growth 7 to 600 times, and the precursor's own deposition thousands of times.", "rates": "Harmonic transition-state theory, on the adsorbates' own modes less a saddle's lowest, with those under 50 cm⁻¹ raised to that, and ideal gases with their full entropy. There's no tunnelling, and equivalent paths count once. Diffusion and a molecule's landing in its adsorbed state are assumed to have no barrier. An atom joins or leaves a solid, with no barrier, as a bare adatom. On a flat face a lone one usually lies well above the solid, so the last ligand may leave more easily at a real step or island. A metal atom can also do so with one of the face's O, as at a kink, and in a further run with one halogen. Either can give etching, which may or may not be real. Where DFT's layers of a compound film's own elements, or of Al or Zn, gather into islands, atoms also pass straight between those and the solids, which can speed etching as well as growth, though a step's values are a lone adatom's. Other atoms first have to leave theirs.", "simulation": "Our own mean-field rate equations, with 15 sites a nm² and nothing fitted to measurements, ran from the clean face for up to 100 cycles. Residues can go on building up for thousands, so even a growth that isn't marked as still changing may later fall, or stop. By-products never return, one with a metal, Si or B but no C or H leaves no faster than its vapour pressure in that functional allows (where it isn't also a reactant, and the calculated solids and 100 Pa of O2 can make it up; RPBE's is often many powers of ten above the others', and can give false etching), and the face keeps its structure. In a cycle, residues stay on top and block the face, and a solid that their chemical potentials favour is only noted. The precursor was also run by itself, on the steps that all its cycles on this face share, and once more with its metal's carbides, nitrides, oxides and phosphides free to grow and one atomic layer of the film within reach. Any carbon of its own can also become graphite, with no barrier, in a third such run, and in no other. In those three its own O, and its N except on a nitride, are crowded as its other fragments are. No other solid has a surface of its own, so the model can miss the growth of an oxide that ends a real window. The cycles ended sooner only where they repeated exactly, or were very slow to integrate. Any others are marked as still changing if their deposit varied by over 5% plus 0.005 atoms a nm² in the last 30, unless they swing. A swing's mean can depend on the time steps. Bare foreign adatoms that are under 1e-20 a site name no solid, unless the face also holds islands of them, or bare carbon chains.", "crowding": "A fragment's binding weakens as in DFT's layers of it, or of one with the same two or more atoms other than H, and steeply beyond the densest, which a small cell can make too sharp for a large ligand. Any other, and NH3, is raised by the layer's spreading pressure times its van der Waals footprint, and if it's volatile by at most its binding. Any attraction in DFT's layers is left out, unless single atoms gather into islands. A gas with a calculated vapour pressure counts as volatile above 1e-4 Pa, a sharp switch that can itself start or stop the growth. Only this cycle's own layers lend their curves, so another cycle on this face may crowd the same fragment differently. A molecule that may lie on top of the layer takes almost no room, so one that evaporates slowly can pile up past a layer. A metal complex's saddle is raised as its reactants are, and any other by the mean of its two sides. There are no hydrogen bonds between unlike species, so NH3 and H2O are hindered too much. In 5678 of our rev-vdW-DF2 calculations of a fragment or a saddle in a layer of another, made after this rule was chosen, the mean rise was 0.52 eV, and 0.80 eV by this rule, whose mean error was 0.50 eV (77% of the rises' mean size). 40% of those layers were of O, CO, Cl or F, and 75% on pure metals. A full layer can jam, since a step's products need their whole size in it, which can give a false lack of growth. Growth can be very sensitive to those sizes: making one residue 7% smaller cut one cycle's a hundredfold, and giving fragments that differ only in H their own sizes, in place of one, moved some onsets by over 200 K, in several functionals alike. The model also assumes that H crowds only H, that bare metal atoms crowd only each other, that a co-reactant's own O, N, halogen, Si, B, Al or Zn species crowd only each other (but for O beside a halide or oxide precursor), and that all the rest crowd each other. In DFT's layers those groups do crowd each other. The assumption stands in for a real layer's defects and for reactions on top of it, so the groups' amounts can add up to more than a real face holds. One further run has a single group. Where a layer was calculated in two cells, and its lone fragment binds more strongly in the wider one than in the narrower, that gain is left out, as is any smaller repulsion."}, "checks_against_measurements": ["This model missed our pass mark against published processes (70% of each outcome right, and temperatures within 50 K, better than guessing their median and 75% in order). So did an earlier version, whose cases guided its changes. It ran at its own doses, on flat faces, and is fitted to no case, but wasn't built blind to any. Growth counted, self-limited or not, at any temperature that the paper tried, unless one foreign solid stayed favoured. The figures are rev-vdW-DF2's. Its new cases are too few for a pass. Of 6 processes that grew the metal, it grew it in 3, but all of those are just old cases with one more dose. In 6 that grew an oxide or a nitride, it grew no metal, but nothing else either. For 7 precursors, its temperatures of decomposition were a mean 219 K from the published ones (42% of the absolute temperature; +162 K with its sign), or 120 K (23%; +40 K) if their carbon can become graphite, against 85 K for guessing their median. Many of the published ones are only upper bounds, and one is disputed. On the old cases, which are no test of the changes, it grew the metal in 19 of the 24 that did (RPBE in 4, and rev-vdW-DF2 in 2 if every adsorbate crowds every other), and wrongly in 3 of the 11 that didn't. It was off by 78 K (16%; +58 K) in 18 lowest reported temperatures of growth, against 47 K for guessing, and by 267 K (50%; +255 K) in 8 of decomposition, or 126 K (24%; +37 K) with graphite, against 86 K. Temperatures outside 50 to 650 °C count as those ends, and without graphite 9 of the 15 precursors didn't decompose below 650 °C. Most of the processes that grew the metal burn the ligands of Ru, Rh or Ir, and none confirms the model's growth from a chloride, or of a silicide or an aluminide.", "The model also missed our pass mark on published processes for Co, Cu, Ni, Pt, W and four nitrides, with no silicide or aluminide among them. They were listed beforehand, but the model was then changed after runs on closely related cycles, and a few weren't calculated. In rev-vdW-DF2 it grew the metal in 13 of 15 that did (7 if every adsorbate crowds every other, and 4 in RPBE), though two of those were only a Cu precursor's own decomposition. The count stayed at 13 until more of nitrogen's steps were added, which made it 14, but that came after these results had been seen, so the gain is no test. It grew the metal in just 2 of 12 more that had been set aside as poorer tests. It grew a conducting nitride in 2 of 10 that did, and only from 450 °C. Of 28 that gave an oxide, another nitride or nothing, it wrongly grew the conductor in 11 (4 with that crowding), and nothing in 14. With O₂ or O₃ as the only co-reactant, all 12 processes of Co, Cu, Ni and W really gave oxides, but it gave the metal in 7. It was off by a mean 122 K (23% of the absolute temperature; +89 K with its sign) in 11 lowest reported temperatures of growth, most of all on the nitrides, against 79 K for guessing their median. In 11 temperatures of decomposition, many only bounds and none on Cu or Ni, it was off by 264 K (51%; +264 K), or 135 K (26%; +84 K) with graphite, against 66 K. Those figures count as 650 °C the 2 that didn't grow below that, and the 7 that didn't decompose (1 with graphite).", "Against the tabulated enthalpies of 26 whole reactions of 12 precursors (halides, carbonyls and RuO₄), for each molecule of precursor, the mean absolute error was 1.57 eV (47% of the mean size) in rev-vdW-DF2, 1.59 (47%) in r²SCAN+rVV10, 1.94 (57%) in optB88-vdW and 1.76 (52%) in RPBE. Every one was too far uphill in every method, so the methods' spread doesn't show this error. VASP repeated three of them in all but RPBE, and was a further 0.05 to 0.36 eV uphill (2% to 13% of the error). In rev-vdW-DF2, 93 differences between them of over 0.3 eV (5.1 on average) were 15% off, and 95% had the right sign. So rev-vdW-DF2 missed our pass mark (0.5 eV and 15%). For 3 that burn two precursors' ligands, the mean absolute error was 5.53 eV (8.9% of the mean size) in rev-vdW-DF2, 4.46 (7.1%) in r²SCAN+rVV10, 5.67 (9.1%) in optB88-vdW and 4.88 (7.8%) in RPBE. So rev-vdW-DF2 missed our pass mark (the same).", "Against 15 barriers of small molecules on Ru, Rh, Ir and NiAl, derived from measurements (three are those of functionals that match molecular beams, one of them RPBE), the mean absolute error was 0.41 eV (46% of the mean size) in rev-vdW-DF2, 0.50 (55%) in r²SCAN+rVV10, 0.35 (39%) in optB88-vdW and 0.16 (18%) in RPBE. On average rev-vdW-DF2 put the 7 from the gas 0.56 eV (77%) too low, the 5 splittings on the surface 0.29 eV (31%) too low and the 3 recombinations 0.28 eV (22%) too high. In rev-vdW-DF2, 29 differences between them of over 0.2 eV (0.87 on average) were 58% off, and 86% had the right sign. So rev-vdW-DF2 missed our pass mark (0.2 eV and 25%, with differences under 50% off and 85% right in sign). RPBE met it. Trends between faces are barely tested. No measured case had a halogen, a precursor or a large ligand, or was on Mo or a silicide.", "Against 9 binding energies of H, O and small molecules on Ru, Rh and Ir, derived from measurements, the mean absolute error was 0.33 eV (29% of the mean size) in rev-vdW-DF2, 0.49 (43%) in r²SCAN+rVV10, 0.33 (29%) in optB88-vdW and 0.29 (25%) in RPBE. In rev-vdW-DF2, all of them were too strong. RPBE's error is mostly that of NH₃ and two alkanes, which it binds too weakly or not at all. In rev-vdW-DF2, 7 differences between them of over 0.2 eV (0.61 on average) were 25% off, and 100% had the right sign. So rev-vdW-DF2 missed our pass mark (0.2 eV and 25%, with differences under 50% off and 85% right in sign). Trends between faces are barely tested. No measured case had a halogen, a precursor or a large ligand, or was on Mo or a compound."], "this_network": {"fragments": 58, "steps": {"with a saddle": 88, "with an estimated top": 1}, "layers": 11}, "how_steps_are_given": "Each functional's list is the reaction energy and the barrier (electronic, in eV), and log10 of the rate constant per second at 200, 300 and 400 °C. All are for the bare face, and count from reactants that lie apart, so crowding changes them. A rate is the constant times each reactant's coverage, and a landing's is for one site at its dose's pressure. The bonds and the prefactor are rev-vdW-DF2's, and the prefactor goes with the electronic barrier at 300 °C. The lists of fastest steps rank only scissions, chosen transfers and desorption, and not additions or most other reverse steps, which may be faster.", "cycle": {"simulation": "rev-vdW-DF2's at 350 °C", "outcome": "self-limited growth, with solid C favoured", "its last cycle's balance for each Cu atom, to two figures, without traces but with side reactions, which an endless supply of gas can make huge": "Cu(acac)2(g) + 0.95 HCHO(g) → Cu(s) + 2 CH3CCH(g) + 2 CH2CO(g) + 0.96 CO(g) + 2 H2O(g)", "route": "One closed route along that cycle's net flows, for one unit of Cu. Others run beside it, so its net reaction needn't be the balance.", "net": {"reaction": "Cu(acac)2(g) + HCHO(g) → Cu(s) + 2 CH3CCH(g) + 2 CH2CO(g) + CO(g) + 2 H2O(g)", "electronic energy, and free energy at 200, 300 and 400 °C with each gas at 1 bar, in eV": {"rev-vdW-DF2": [5.94, 1.55, 0.73, -0.09], "r²SCAN+rVV10": [6.58, 2.19, 1.36, 0.55], "optB88-vdW": [5.95, 1.56, 0.74, -0.08], "RPBE": [4.77, 0.38, -0.44, -1.26]}, "agreement": "The functionals disagree on the sign at 300 °C, where they differ by up to 1.80 eV, or 220% of its mean size.", "by_other_methods": {"about": "Enthalpy at 298 K, partly from measurement. The gases and the solid's free atoms are in each method, in Gaussians, with rev-vdW-DF2's vibrations. The atoms condense by their elements' measured enthalpies of sublimation (CRC Handbook, 2000), and a compound forms from its elements in rev-vdW-DF2. It has no spin–orbit coupling, whose lowering of a heavy atom would put deposition further downhill. No rate or simulation uses it. Against the tabulated enthalpies of 12 reductions of gaseous halides and oxides by H₂, the mean absolute error was 0.46 eV (20% of the mean size) in ωB97M-V, 0.55 (23%) in ωB97M(2) and 0.35 (15%) in CCSD(T). So ωB97M-V missed our pass mark (0.5 eV and 15%). On the 26 reactions by which the slabs' methods were checked, the mean absolute error was 0.72 eV (21% of the mean size) in ωB97M-V, 0.85 (25%) in ωB97M(2) and 0.32 (9.4%) in CCSD(T). On the 3 that burn ligands, the mean absolute error was 1.68 eV (2.7% of the mean size) in ωB97M-V, 1.68 (2.7%) in ωB97M(2) and 0.32 (2.1%) in CCSD(T) (on the 1 that gave a value). No scored case had Rh or Ir.", "enthalpy_at_25_°C_eV": {"ωB97M-V": 5.11, "ωB97M(2)": 4.97}}}, "doses": [{"dose": "Cu(acac)2", "sum": "Cu(acac)2(g) → Cu(s) + 2/3 CH3C(C)O* + 4/3 CH3CCH(g) + 2 CH2CO(g) + 4/3 H2O(g)", "steps": [{"step": "Cu(acac)2(g) → Cu(acac)2*", "rev-vdW-DF2": [-1.55, 0.0, 3.7, 3.7, 3.6], "r²SCAN+rVV10": [-2.0, 0.0, 3.7, 3.7, 3.6], "optB88-vdW": [-1.8, 0.0, 3.7, 3.7, 3.6], "RPBE": [0.94, 0.94, -11.4, -9.6, -8.2]}, {"step": "Cu(acac)2* → Cu(acac)* + acac*", "rev-vdW-DF2": [-0.04, 0.1, 11.4, 11.6, 11.7], "r²SCAN+rVV10": [-0.05, 0.1, 11.4, 11.6, 11.8], "optB88-vdW": [0.02, 0.11, 11.3, 11.5, 11.7], "RPBE": [-0.54, 0.0, 13.0, 13.1, 13.1], "bonds_at_the_saddle": "Cu–O 2.41 Å", "log10_prefactor": 12.5}, {"step": "Cu(acac)* → Cu* + acac*", "rev-vdW-DF2": [0.57, 0.67, 5.7, 7.0, 7.8], "r²SCAN+rVV10": [0.52, 0.65, 5.9, 7.1, 7.9], "optB88-vdW": [0.53, 0.62, 6.3, 7.4, 8.2], "RPBE": [0.96, 1.08, 1.3, 3.3, 4.7], "bonds_at_the_saddle": "Cu–O 2.54 Å", "log10_prefactor": 12.8}, {"step": "acac* → CH3C(O)CHC(CH2)O* + H*", "times": "2", "rev-vdW-DF2": [0.44, 1.16, 1.4, 3.2, 4.5], "r²SCAN+rVV10": [0.18, 1.05, 2.5, 4.1, 5.3], "optB88-vdW": [0.57, 1.29, -0.1, 2.0, 3.5], "RPBE": [0.95, 1.57, -3.0, -0.4, 1.4], "bonds_at_the_saddle": "C–H 1.68 Å", "log10_prefactor": 13.4}, {"step": "CH3C(O)CHC(CH2)O* → CH3C(CH)O* + CH2CO*", "times": "2", "rev-vdW-DF2": [1.32, 1.32, 0.9, 3.3, 5.0], "r²SCAN+rVV10": [1.51, 1.53, -1.4, 1.4, 3.3], "optB88-vdW": [1.31, 1.31, 1.2, 3.5, 5.2], "RPBE": [0.72, 0.98, 4.5, 6.2, 7.5], "bonds_at_the_saddle": "C–C 2.54 Å", "log10_prefactor": 14.9}, {"step": "CH3C(CH)O* → CH3C(C)O* + H*", "times": "2", "rev-vdW-DF2": [0.83, 1.45, -0.7, 1.8, 3.5], "r²SCAN+rVV10": [0.8, 1.48, -1.0, 1.5, 3.3], "optB88-vdW": [0.87, 1.5, -1.2, 1.3, 3.1], "RPBE": [0.86, 1.53, -1.5, 1.1, 2.9], "bonds_at_the_saddle": "C–H 1.86 Å", "log10_prefactor": 14.5}, {"step": "CH3C(C)O* → CH3CC* + O*", "times": "4/3", "rev-vdW-DF2": [0.29, 1.14, 0.8, 2.9, 4.3], "r²SCAN+rVV10": [0.09, 1.06, 1.7, 3.6, 5.0], "optB88-vdW": [0.25, 1.13, 1.0, 3.0, 4.5], "RPBE": [0.43, 1.39, -1.8, 0.7, 2.5], "bonds_at_the_saddle": "C–O 1.89 Å", "log10_prefactor": 12.9}, {"step": "CH3CC* + H* → CH3CCH*", "times": "4/3", "rev-vdW-DF2": [-0.48, 1.1, 2.6, 4.6, 6.0], "r²SCAN+rVV10": [-0.46, 1.26, 0.9, 3.2, 4.8], "optB88-vdW": [-0.43, 1.13, 2.2, 4.3, 5.7], "RPBE": [-0.37, 1.01, 3.5, 5.3, 6.6], "bonds_at_the_saddle": "C–H 1.43 Å", "log10_prefactor": 14.2}, {"step": "CH3CCH* → CH3CCH(g)", "times": "4/3", "rev-vdW-DF2": [1.36, 1.36, 2.8, 5.2, 6.9], "r²SCAN+rVV10": [1.79, 1.79, -1.7, 1.5, 3.7], "optB88-vdW": [1.25, 1.25, 4.0, 6.2, 7.7], "RPBE": [0.47, 0.47, 12.3, 13.1, 13.1], "log10_prefactor": 17.2}, {"step": "CH2CO* → CH2CO(g)", "times": "2", "rev-vdW-DF2": [0.39, 0.39, 12.1, 12.6, 13.0], "r²SCAN+rVV10": [0.55, 0.55, 10.4, 11.2, 11.8], "optB88-vdW": [0.42, 0.42, 11.7, 12.3, 12.7], "RPBE": [-0.16, 0.0, 13.0, 13.1, 13.1], "log10_prefactor": 16.0}, {"step": "Cu* → Cu(s)", "reaction_energy_eV": {"rev-vdW-DF2": -0.81, "r²SCAN+rVV10": -0.97, "optB88-vdW": -0.76, "RPBE": -0.7}}, {"step": "H* + O* → OH*", "times": "8/3", "rev-vdW-DF2": [-0.57, 1.07, 2.8, 4.7, 6.1], "r²SCAN+rVV10": [-0.5, 1.22, 1.2, 3.4, 5.0], "optB88-vdW": [-0.58, 1.1, 2.5, 4.5, 5.9], "RPBE": [-0.58, 1.05, 3.1, 4.9, 6.3], "bonds_at_the_saddle": "O–H 1.52 Å", "log10_prefactor": 14.1}, {"step": "2 OH* → H2O* + O*", "times": "4/3", "rev-vdW-DF2": [0.55, 0.55, 8.4, 9.3, 9.9], "r²SCAN+rVV10": [0.78, 0.78, 5.9, 7.5, 8.5], "optB88-vdW": [0.56, 0.56, 8.3, 9.3, 9.8], "RPBE": [0.26, 0.34, 10.2, 10.7, 11.0], "bonds_at_the_saddle": "O–H 1.38 Å, H–O 1.11 Å", "log10_prefactor": 14.2}, {"step": "H2O* → H2O(g)", "times": "4/3", "rev-vdW-DF2": [0.31, 0.31, 11.7, 12.1, 12.3], "r²SCAN+rVV10": [0.44, 0.44, 10.2, 10.8, 11.3], "optB88-vdW": [0.32, 0.32, 11.5, 11.9, 12.2], "RPBE": [-0.04, 0.0, 13.0, 13.1, 13.1], "log10_prefactor": 14.8}]}, {"dose": "HCHO", "sum": "2/3 CH3C(C)O* + HCHO(g) → 2/3 CH3CCH(g) + CO(g) + 2/3 H2O(g)", "steps": [{"step": "CH3C(C)O* → CH3CC* + O*", "times": "2/3", "values": "as above"}, {"step": "HCHO(g) → HCHO*", "rev-vdW-DF2": [-0.29, 0.0, 4.1, 3.8, 3.6], "r²SCAN+rVV10": [-0.6, 0.0, 5.2, 5.1, 5.1], "optB88-vdW": [-0.3, 0.0, 4.1, 3.8, 3.6], "RPBE": [0.42, 0.42, -3.5, -2.5, -1.7]}, {"step": "HCHO* → HCO* + H*", "rev-vdW-DF2": [0.26, 0.75, 6.8, 7.9, 8.7], "r²SCAN+rVV10": [0.2, 0.76, 6.7, 7.8, 8.7], "optB88-vdW": [0.29, 0.81, 6.1, 7.4, 8.3], "RPBE": [0.2, 0.72, 7.1, 8.2, 9.0], "bonds_at_the_saddle": "C–H 1.57 Å", "log10_prefactor": 14.5}, {"step": "HCO* → CO* + H*", "rev-vdW-DF2": [-0.88, 0.21, 12.5, 12.7, 12.9], "r²SCAN+rVV10": [-0.99, 0.19, 12.8, 12.9, 13.1], "optB88-vdW": [-0.81, 0.29, 11.6, 12.0, 12.3], "RPBE": [-0.91, 0.2, 12.7, 12.9, 13.0], "bonds_at_the_saddle": "C–H 1.45 Å", "log10_prefactor": 14.6}, {"step": "CH3CC* + H* → CH3CCH*", "times": "2/3", "values": "as above"}, {"step": "CH3CCH* → CH3CCH(g)", "times": "2/3", "values": "as above"}, {"step": "CO* → CO(g)", "rev-vdW-DF2": [0.93, 0.93, 6.4, 7.9, 9.0], "r²SCAN+rVV10": [1.14, 1.14, 4.1, 6.1, 7.4], "optB88-vdW": [0.86, 0.86, 7.1, 8.5, 9.5], "RPBE": [0.47, 0.47, 11.2, 11.9, 12.4], "log10_prefactor": 16.1}, {"step": "H* + O* → OH*", "times": "4/3", "values": "as above"}, {"step": "2 OH* → H2O* + O*", "times": "2/3", "values": "as above"}, {"step": "H2O* → H2O(g)", "times": "2/3", "values": "as above"}]}]}, "competing_reactions": {"fastest_steps_of_each_reactant_and_ligand": {"Cu(acac)2*": [{"step": "Cu(acac)2* → Cu(acac)* + acac*", "values": "as above"}, {"step": "Cu(acac)2* + H* → Cu(acac)* + Hacac*", "note": "Its top is the highest of several saddles.", "rev-vdW-DF2": [-0.14, 0.66, 5.8, 7.0, 7.9], "r²SCAN+rVV10": [0.23, 0.85, 3.8, 5.3, 6.4], "optB88-vdW": [-0.08, 0.69, 5.5, 6.7, 7.6], "RPBE": [-0.96, 0.73, 5.1, 6.4, 7.4], "bonds_at_the_saddle": "Cu–O 2.03 Å, O–H 1.48 Å", "log10_prefactor": 12.8}, {"step": "Cu(acac)2* → Cu(acac)2(g)", "rev-vdW-DF2": [1.55, 1.55, 1.6, 4.4, 6.4], "r²SCAN+rVV10": [2.0, 2.0, -3.2, 0.4, 2.9], "optB88-vdW": [1.8, 1.8, -1.0, 2.2, 4.5], "RPBE": [-0.94, 0.0, 13.0, 13.1, 13.1], "log10_prefactor": 18.0}], "HCHO*": [{"step": "HCHO* → HCHO(g)", "rev-vdW-DF2": [0.29, 0.29, 13.0, 13.1, 13.1], "r²SCAN+rVV10": [0.6, 0.6, 10.8, 11.7, 12.4], "optB88-vdW": [0.3, 0.3, 13.0, 13.1, 13.1], "RPBE": [-0.42, 0.0, 13.0, 13.1, 13.1], "log10_prefactor": 15.7}, {"step": "HCHO* → HCO* + H*", "values": "as above"}, {"step": "HCHO* → CH2* + O*", "rev-vdW-DF2": [0.45, 1.27, -0.3, 1.9, 3.5], "r²SCAN+rVV10": [0.2, 1.19, 0.5, 2.6, 4.1], "optB88-vdW": [0.48, 1.29, -0.5, 1.8, 3.4], "RPBE": [0.58, 1.37, -1.4, 1.0, 2.7], "bonds_at_the_saddle": "C–O 2.01 Å", "log10_prefactor": 13.1}], "acac*": [{"step": "acac* → CH3C(O)CHC(CH2)O* + H*", "values": "as above"}, {"step": "acac* → CH3C(CH)O* + CH3CO*", "rev-vdW-DF2": [1.1, 1.28, -0.8, 1.4, 3.1], "r²SCAN+rVV10": [1.03, 1.26, -0.6, 1.6, 3.2], "optB88-vdW": [1.2, 1.38, -1.9, 0.6, 2.3], "RPBE": [1.09, 1.5, -3.2, -0.5, 1.4], "bonds_at_the_saddle": "C–C 2.19 Å", "log10_prefactor": 12.7}]}, "the_precursor_alone": {"about": "One dose and purge of the precursor on the clean face at 400 °C, in rev-vdW-DF2's simulation.", "gases_given_off_less_taken_up_per_nm2": {"CH2CO(g)": 6.4, "Cu(acac)2(g)": -5.8, "Hacac(g)": 5.2, "H2O(g)": 2.4, "CH3CCH(g)": 2.2, "H2(g)": 0.94, "CO(g)": 0.016}, "left_on_each_nm2": {"CH3C(C)O*": 2.9, "CH2CC*": 1.2, "O*": 1.1, "CH3CC*": 0.085, "CH3C(CH)O*": 0.054}, "one_of_its_routes": "Cu(acac)2(g) → Cu(s) + 4/3 Hacac(g) + 2/3 CH3C(C)O* + 2/3 CH2CO(g)", "steps": [{"step": "Cu(acac)2(g) → Cu(acac)2*", "values": "as above"}, {"step": "Cu(acac)2* → Cu(acac)* + acac*", "values": "as above"}, {"step": "Cu(acac)* → Cu* + acac*", "values": "as above"}, {"step": "acac* → CH3C(O)CHC(CH2)O* + H*", "times": "2/3", "values": "as above"}, {"step": "CH3C(O)CHC(CH2)O* → CH3C(CH)O* + CH2CO*", "times": "2/3", "values": "as above"}, {"step": "CH3C(CH)O* → CH3C(C)O* + H*", "times": "2/3", "values": "as above"}, {"step": "acac* + H* → Hacac*", "times": "4/3", "rev-vdW-DF2": [-0.1, 0.94, 4.2, 5.8, 7.0], "r²SCAN+rVV10": [0.28, 1.18, 1.6, 3.7, 5.2], "optB88-vdW": [-0.1, 0.99, 3.6, 5.4, 6.6], "RPBE": [-0.41, 1.01, 3.3, 5.1, 6.4], "bonds_at_the_saddle": "O–H 1.42 Å", "log10_prefactor": 14.1}, {"step": "Hacac* → Hacac(g)", "times": "4/3", "rev-vdW-DF2": [0.58, 0.58, 10.8, 11.7, 12.3], "r²SCAN+rVV10": [0.81, 0.81, 8.3, 9.7, 10.6], "optB88-vdW": [0.73, 0.73, 9.2, 10.4, 11.2], "RPBE": [-0.42, 0.0, 13.0, 13.1, 13.1], "log10_prefactor": 16.8}, {"step": "CH2CO* → CH2CO(g)", "times": "2/3", "values": "as above"}, {"step": "Cu* → Cu(s)", "values": "as above"}]}, "by_thermodynamics": {"about": "Each reactant's most favourable overall reaction by itself or with the film, whatever its rate, among the calculated solids and this network's gases, by rev-vdW-DF2's free energy at 300 °C.", "Cu(acac)2": {"reaction": "Cu(acac)2(g) → Cu(s) + 9/2 C(s) + 2 CO2(g) + 7/2 CH4(g)", "electronic energy, and free energy at 200, 300 and 400 °C with each gas at 1 bar, in eV": {"rev-vdW-DF2": [-3.47, -6.43, -6.98, -7.52], "r²SCAN+rVV10": [-3.21, -6.17, -6.73, -7.27], "optB88-vdW": [-3.44, -6.4, -6.96, -7.5], "RPBE": [-3.61, -6.57, -7.13, -7.67]}, "agreement": "The functionals agree on the sign at 300 °C, where they differ by up to 0.40 eV, or 6% of its mean size."}, "HCHO": {"reaction": "HCHO(g) → 1/2 CO2(g) + 1/2 CH4(g)", "electronic energy, and free energy at 200, 300 and 400 °C with each gas at 1 bar, in eV": {"rev-vdW-DF2": [-1.35, -1.21, -1.19, -1.17], "r²SCAN+rVV10": [-1.45, -1.31, -1.29, -1.28], "optB88-vdW": [-1.33, -1.19, -1.17, -1.15], "RPBE": [-1.36, -1.22, -1.21, -1.19]}, "agreement": "The functionals agree on the sign at 300 °C, where they differ by up to 0.12 eV, or 10% of its mean size."}}, "decomposition_in_the_gas": {"method": "Single points in Gaussian bases in our DFT code, on PBE0-D3(BJ) structures, for the single steps that a search with the learned potential OrbMol-v2 found likeliest. Saddles have transition-state theory's rates, and bonds that break without one a ceiling, from rejoining at every collision. The rates are for 10 Pa of the vapour in 100 Pa of N2, and are forward ones alone, so less is lost where the products rejoin. Surfaces, chains and routes of several steps aren't counted, and can be far faster. Against 5 measured rates of silanes' and aluminium alkyls' eliminations at high pressure, the rates were off by a mean factor of 18.1 in ωB97M-V, 19.8 in PBE0-D3(BJ) and 86.0 in r²SCAN-D4. As free-energy barriers, in ωB97M-V, 8 differences between them of over 0.2 eV (0.68 on average) were 29% off, and 100% had the right sign. So ωB97M-V missed our pass mark (tenfold, with differences under 50% off and 85% right in sign). No transition metal's rate was checked, nor the slowing at low pressure. These rates aren't in the simulation.", "Cu(acac)2": {"fastest_at_400_°C": "Cu(acac)2 → Cu(acac) + acac", "log10 of a ceiling on the calculated channels' forward rate per second at 200, 300 and 400 °C": {"ωB97M-V": [-11.2, -6.0, -2.1], "PBE0-D3(BJ)": [-11.6, -6.8, -3.0], "r²SCAN-D4": [-8.2, -4.2, -1.4], "ωB97M(2)": [-9.2, -4.1, -0.4]}}, "HCHO": {"fastest_at_400_°C": "HCHO → CO + H2", "log10 of the calculated channels' forward rate per second at 200, 300 and 400 °C": {"ωB97M-V": [-27.2, -20.6, -16.0], "PBE0-D3(BJ)": [-26.6, -20.1, -15.5], "r²SCAN-D4": [-25.1, -18.9, -14.5], "ωB97M(2)": [-28.1, -21.3, -16.5], "CCSD(T)": [-27.1, -20.5, -15.9]}}}}, "simulated_growth": {"about": "Simulated every 25 °C. Growth is the metal's atoms a nm² in the last cycle, and counts from 0.15. It's unlimited, as in chemical vapour deposition, if it's over 30 or if a dose of the precursor by itself still deposits over a quarter as much after 200 to 1,900 s of it, on the shared steps, which lack any traps or routes that this cycle's add. That deposit may then still be changing, by tenfold or more. What one reactant deposits otherwise is named at about that share, and etching is a net loss of the metal. Such rates assume an endless supply of gas. Self-limited growth needn't be saturated, since the cycle may clear the residues that stop a reactant by itself. A window is where growth is self-limited, the metal's share of the deposit is within 9 at.% of the film's, the precursor doesn't go on depositing with its residues, and no foreign solid is named. One is named only if it's favoured at the end of every dose (in unlimited growth, of the precursor's), among the elements and the incomplete set of compounds, nearly all binary, that were calculated. The face also has to hold over one atom a nm² of each of its foreign elements, even if only in whole ligands, so a solid may be favoured within a window too. Of several, the one that gains most for each of its atoms is named, though another may be more stable. Where the cycles swing, and no solid passes that test in all of them, one that passes it in over half of them is named. Wherever growth passed those tests as self-limited, up to five cycles were also run with the precursor's dose 100 times as long, and likewise with that of any co-reactant with Al or Zn. The precursor's part of a deposit is its metal, and that co-reactant's is all the rest. Unless that part was then under 4.5 atoms a nm², or under 7.5 times the usual growth, whole runs followed with the dose 10 and 100 times as long, and one that swings gives its mean. A rise from one length to the next is steep if each usual dose's length adds over 0.15 atoms a nm², and over a quarter of the usual growth. Growth doesn't count as self-limited where that part passes 45 atoms a nm² (80 for the precursor on a metal, with a co-reactant of Si or B, or with one of Al or Zn where the precursor alone deposits under 0.15) with or after a steep rise, even if it then levels off. Where the hundredfold dose gave under 45, but over 13.5 and over 22.5 times the usual growth, a dose 1,000 times as long was run too, which counts only if its own rise is steep. All those runs start from the clean face, which a longer dose can poison sooner, so a rise can be missed. The amounts are given up to 400 °C, and not for the further runs. All four functionals put every checked deposition from a halide, a carbonyl or RuO4 too far uphill, by about half of its enthalpy's mean size, so a lack of growth, or etching, may be false even where they agree.", "doubt": "At 500 to 525 °C in rev-vdW-DF2; 525 °C in optB88-vdW the deposit rises in step with the precursor's dose, though the precursor alone deposits almost nothing. That run has only the shared steps, and may crowd the precursor's own O, N or Si differently, so either result may be false. As the precursor lands, a ligand already lets go of much of its hold on the metal, so its binding includes that, and its first barriers aren't those of the whole molecule. Whether a search finds such a form is partly chance, and can make similar precursors' binding differ by over 2 eV. The precursor's carbon has no sink in the model's main runs, so any that stays shuts the face, and limits the growth by assumption. A lack of deposition by the precursor alone, or a window's upper end, is therefore no sign that it's stable. In the other limit, if its carbon can also become graphite with no barrier, which may be too easy, the precursor alone first goes on depositing at 450 °C in rev-vdW-DF2. Only bare C atoms and chains become graphite, so any other fragments can jam the face, and delay that by over 100 K. At 425 °C in rev-vdW-DF2; 400 °C in r²SCAN+rVV10 the cycles don't settle, but swing, and their mean is given. Such swings need the model's uniform layer, and may not be real.", "rev-vdW-DF2": {"outcomes": {"50 to 150 °C": "no growth of Cu", "175 to 250 °C": "no growth of Cu, with solid C favoured", "275 to 400 °C": "self-limited growth, with solid C favoured", "425 to 475 °C": "self-limited growth", "500 to 525 °C": "growth; the deposit rises steeply with a longer dose of Cu(acac)2, to several layers", "550 to 650 °C": "unlimited growth, with solid C favoured"}, "°C": [100, 150, 200, 250, 300, 350, 400], "Cu in a cycle": [0.0086, 0, 0, 0.085, 0.42, 1.3, 4.5], "Cu from the precursor alone, with no sink for its carbon": [0, 0.023, 0, 0, 0, 0.013, 0], "Cu from the precursor alone, if its residues can form solids, and its carbon graphite, with no barrier": [0, 0.023, 0, 0, 0, 0.013, 0], "still_changing_in_the_last_cycle": "125 °C", "earlier_cycles_that_did_grow_where_the_last_doesn't,_if_ten_or_more": {"150 °C": 10}, "where_the_layer_swings_from_cycle_to_cycle_so_that_the_last_ones'_mean_is_given": "425 °C", "C left in broken ligands by its first dose": [0.7, 4.1, 11, 17, 17, 14, 13], "at_250_°C_where_the_cycles_give_no_growth": {"left_on_each_nm2": {"CH3C(CH)O*": 5.3, "O*": 0.097, "CH3CC*": 0.085, "CH3C(C)O*": 0.068}, "most_limiting_step": "HCHO* → HCO* + H*, in the dose and purge of HCHO. Its barrier on the bare face is 0.75 eV. Made ten times faster both ways, it raises the growth a few cycles later from 0.085 to 0.19, the most of 15 tried that pile up no residue. Over the last 20 of 200 more cycles the mean growth is 0.19 with that haste, and 0.085 without."}}, "r²SCAN+rVV10": {"outcomes": {"50 to 175 °C": "no growth of Cu", "200 to 225 °C": "no growth of Cu, with solid C favoured", "250 to 300 °C": "self-limited growth, with solid C favoured", "325 to 375 °C": "self-limited growth", "400 °C": "self-limited growth, with solid C favoured", "425 to 650 °C": "self-limited growth"}, "°C": [100, 150, 200, 250, 300, 350, 400], "Cu in a cycle": [0, 0.013, 0, 0.25, 3.0, 3.9, 0.74], "Cu from the precursor alone, with no sink for its carbon": [0, 0, 0.015, 0, 0, 0, 0.0055], "Cu from the precursor alone, if its residues can form solids, and its carbon graphite, with no barrier": [0, 0, 0.015, 0, 0, 0, 0.0079], "still_changing_in_the_last_cycle": "175 °C", "where_the_layer_swings_from_cycle_to_cycle_so_that_the_last_ones'_mean_is_given": "400 to 425 °C", "C left in broken ligands by its first dose": [6.8, 13, 16, 13, 17, 17, 16], "at_225_°C_where_the_cycles_give_no_growth": {"left_on_each_nm2": {"CH3C(CH)O*": 5.1, "CH3CC*": 0.23, "O*": 0.23}, "most_limiting_step": "CH3CC* + H* → CH3CCH*, in the dose and purge of HCHO. Its barrier on the bare face is 1.26 eV. Made ten times faster both ways, it raises the growth a few cycles later from 0.068 to 0.24, the most of 19 tried that pile up no residue. Over the last 20 of 200 more cycles the mean growth is 0.26 with that haste, and 0.068 without."}}, "optB88-vdW": {"outcomes": {"50 to 175 °C": "no growth of Cu", "200 to 300 °C": "no growth of Cu, with solid C favoured", "325 to 425 °C": "self-limited growth, with solid C favoured", "450 to 500 °C": "self-limited growth", "525 °C": "growth; the deposit rises steeply with a longer dose of Cu(acac)2, to several layers", "550 to 650 °C": "unlimited growth, with solid C favoured"}, "°C": [100, 150, 200, 250, 300, 350, 400], "Cu in a cycle": [0, 0.0074, 0, 0.033, 0.13, 0.37, 2.7], "Cu from the precursor alone, with no sink for its carbon": [0, 0.022, 0, 0, 0, 0.019, 0.014], "Cu from the precursor alone, if its residues can form solids, and its carbon graphite, with no barrier": [0, 0.022, 0, 0, 0, 0.022, 0.019], "still_changing_in_the_last_cycle": "150 °C", "earlier_cycles_that_did_grow_where_the_last_doesn't,_if_ten_or_more": {"175 °C": 10, "300 °C": 12}, "C left in broken ligands by its first dose": [0.034, 0.45, 4.9, 16, 17, 15, 12], "at_300_°C_where_the_cycles_give_no_growth": {"left_on_each_nm2": {"CH3C(CH)O*": 3.4, "CH3C(C)O*": 1.2, "O*": 0.8, "CH3CC*": 0.72}, "most_limiting_step": "HCHO* → HCO* + H*, in the dose and purge of HCHO. Its barrier on the bare face is 0.81 eV. Made ten times faster both ways, it raises the growth a few cycles later from 0.13 to 1.1, the most of 11 tried that pile up no residue. Over the last 20 of 200 more cycles the mean growth is 1.1 with that haste, and 0.13 without."}}, "RPBE": {"outcomes": {"50 to 650 °C": "no growth of Cu"}, "°C": [100, 150, 200, 250, 300, 350, 400], "Cu in a cycle": [0, 0, 0, 0, 0, 0, 0], "Cu from the precursor alone, with no sink for its carbon": [0, 0, 0, 0, 0, 0, 0], "Cu from the precursor alone, if its residues can form solids, and its carbon graphite, with no barrier": [0, 0, 0, 0, 0, 0, 0], "C left in broken ligands by its first dose": [0, 0, 0, 0, 0, 0, 0], "at_400_°C_where_the_cycles_give_no_growth": {"left_on_each_nm2": {}, "most_limiting_step": "Cu(acac)2* → Cu(acac)* + acac*, in the dose and purge of Cu(acac)2. Its barrier on the bare face is 0.00 eV. Made ten times faster both ways, it raises the growth a few cycles later from 8.5e-08 to 1.4e-07, the most of 23 tried that pile up no residue. Over the last 20 of 200 more cycles the mean growth is 1.4e-07 with that haste, and 8.5e-08 without."}}, "rev-vdW-DF2, if every adsorbate crowds every other": {"50 to 125 °C": "no growth of Cu", "150 to 350 °C": "no growth of Cu, with solid C favoured", "375 to 400 °C": "self-limited growth, with solid C favoured", "425 to 525 °C": "self-limited growth", "550 °C": "growth; the deposit rises steeply with a longer dose of Cu(acac)2, to several layers", "575 to 650 °C": "unlimited growth, with solid C favoured"}}, "one_simulated_cycle": {"about": "Cycle 21 of rev-vdW-DF2's simulation at 350 °C, on each nm². Only the largest amounts are given.", "doses": [{"dose": "Cu(acac)2", "gases_given_off_less_taken_up": {"CH2CO(g)": 2.6, "CH3CCH(g)": 1.7, "Cu(acac)2(g)": -1.3, "H2O(g)": 1.3, "Hacac(g)": 0.0069}, "left_after_its_purge": {"CH3C(C)O*": 2.6, "O*": 1.2, "CH2CC*": 1.1, "CH3C(CH)O*": 0.64, "CH3CC*": 0.63}}, {"dose": "HCHO", "gases_given_off_less_taken_up": {"H2O(g)": 1.2, "CO(g)": 1.2, "HCHO(g)": -1.2, "CH3CCH(g)": 0.89, "CO2(g)": 0.014}, "left_after_its_purge": {"CH3C(C)O*": 1.8, "CH2CC*": 1.6, "O*": 1.2, "CH3CC*": 0.46, "CH3C(CH)O*": 0.24}}]}, "simulated_window_up_to_400_°C": {"rev-vdW-DF2": "none", "r²SCAN+rVV10": "325 to 375 °C", "optB88-vdW": "none", "RPBE": "none", "agreement": "The functionals disagree on whether there is one.", "rev-vdW-DF2, if every adsorbate crowds every other": "none", "what the precursor's own deposition leaves of each window if its carbon can also become graphite with no barrier": {"r²SCAN+rVV10": "325 to 375 °C"}, "self-limited growth, without the window's other conditions": {"rev-vdW-DF2": "275 to 400 °C", "r²SCAN+rVV10": "250 to 400 °C", "optB88-vdW": "325 to 400 °C", "RPBE": "none"}}}